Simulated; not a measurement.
{"formula": "Li4SrP2", "space_group": "R-3m", "property": "point defect", "of": {"defect": "S on P's site"}, "method": {"name": "HSE06 supercell at one k-point, with the atoms held where r²SCAN left them after a search in PBEsol, and corrected for its size", "program": "VASP 6.6.1, with our DFT code for the band gap and the permittivities, and pydefect 0.10.1 for the correction"}, "notes": ["Charges from +1 to −1 were calculated, in a supercell of 49 atoms whose images lie 10.2 Å apart. There, at one mean-value k-point, away from Γ, VASP relaxed ten defect structures with PBEsol, and then, with r²SCAN, the best at each charge that the defect held. A relaxation stops, often at its first step in the second functional, once it is predicted to gain under 4 meV more in the first or 8 meV in the second, and that gain is counted. One that runs out of steps may have up to 50 meV left. The size correction (after Kumagai and Oba) uses a static permittivity of 13.2 to 17.6 by axis.", "Only the nearest neighbours are listed, so longer bonds may be left out.", "A shallow level's depth isn't the hybrid's own, since the model takes its mass and permittivity from the study in r²SCAN.", "The remaining notes are on the crystal's structure and ground state.", "The gap in r²SCAN is typically 20 to 30% too narrow, by our tests."], "caution": "Some of these results are doubtful; see the notes after them.", "values": {"host_band_gap_eV": 1.65, "stable_charges": [1, 0], "transition_levels": [{"charges": "+1/0", "above_valence_band_eV": 1.62, "below_conduction_band_eV": 0.03, "kind": "shallow donor"}]}, "structure": {"cell": {"a": 4.284, "c": 23.526}, "sites": [["Li", "6c", 0, 0, 0.1377], ["Li", "6c", 0, 0, 0.4298], ["Sr", "3a", 0, 0, 0], ["P", "6c", 0, 0, 0.2458]], "relaxed_in": "r²SCAN", "starting_structure": "a calculated one from the Materials Project"}, "ground_state": {"method": "r²SCAN", "program": "our DFT code", "energy_above_hull_meV_per_atom": 0, "magnetic_order": "none"}, "notes_on_the_results": {"notes": ["VASP then ran HSE06 on two of the defect's structures and on the perfect cell, with the atoms held. Those are the states that were stable in r²SCAN or might become so, and the hybrid hasn't tested any other charge. The valence-band top is the perfect cell's highest level, moved by r²SCAN's step from its k-point to the true top, and the gap of 1.7 eV is HSE06's by our DFT code.", "As the Fermi level rises through the gap, the defect's charge goes from +1 to 0. (+1/0) is shallow: no deeper state of its electron was found, and a hydrogen-like model with a calculated band mass of 0.45 free-electron masses binds it by roughly 0.029 eV. No negative state was found to be stable in the gap.", "Counting from the valence-band top, the study from r²SCAN's energies, in the same gap, has (+1/0) shallow, about 0.029 eV from the conduction-band bottom by a hydrogen-like model.", "At a charge of +1, it has 7 Li at 2.46 to 2.87 Å and 3 Sr at 3.30 to 3.32 Å, where P had 7 Li at 2.48 to 2.74 Å and 3 Sr at 3.22 Å.", "In HSE06 some of the charge is in a band at a charge of 0, so that state is left out.", "At a charge of −1 the extra electrons spread widely from each of the search's usual starting structures that settled in PBEsol, whose conduction band lies too low. So four distorted starting structures were relaxed again at a k-point where that band lies 0.58 eV higher. None gave a settled structure with those electrons localised in the gap. A DX centre isn't ruled out.", "These further numbers aren't settled. A state at a charge of 0 isn't counted, since some of the charge is in a band. If it is counted, then by HSE06's own states, at +1 and 0, (+1/0) lies 0.04 eV inside the conduction band. The energy of so spread an electron depends on the cell. At its one k-point, the perfect crystal's lowest empty level lies 0.39 eV above the conduction-band bottom, and the electron gains up to 0.15 eV by exchange with itself."], "on_the_method": {"known_error": "Twenty donors' levels were 0.13 eV from measured ones on average, but the eight deeper than 0.1 eV were 0.3 off and the worst 1.2."}}, "run_times": {"this_property": ["Our DFT code, r²SCAN single point (7 atoms, 81 k-points): 5 s on 4 vCPUs (AMD EPYC).", "Our DFT code, HSE06 single point with band energies (7 atoms, 196 k-points, bands at 1 k-point): 28 s on 16 vCPUs (Intel Xeon).", "Our DFT code, r²SCAN single point with band energies (7 atoms, 196 k-points, bands at 4 k-points): 3 s on 4 vCPUs (AMD EPYC).", "Our DFT code, r²SCAN DFPT Γ-point phonons, permittivity and Born charges with their ground state (7 atoms, 196 k-points, further k-points of its own for the field's response): 18 s on 16 vCPUs (AMD EPYC).", "pydefect, finite-size charge corrections, 10 runs: 2 s each on 4 vCPUs (Intel Xeon), summing to 20 s.", "Its runs, timed or not, include those on the perfect crystal, and the semilocal search for the defect's structures."]}}